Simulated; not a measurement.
{"formula": "RhGeTe", "space_group": "P2_1/c", "property": "electric field gradients and quadrupole couplings", "method": {"name": "r²SCAN", "program": "dft", "known_error": "In our tests on 74 crystals, 83 quadrupole couplings of various elements lay typically 10% from the measured ones, and within 25% four times in five, though small ones can be far off."}, "notes": ["The gradients are for atoms at rest. Vzz is the tensor's principal value of largest size. A coupling is the size of eQVzz/h, for the isotope's tabulated quadrupole moment Q (Stone, IAEA, INDC(NDS)-0833, 2021).", "Spin–orbit coupling is left out, which can move the gradients at and beside Te. In our tests it moved some heavy elements' by next to nothing, and Bi's in Bi₂Se₃ by over half."], "caution": "The crystal's structure or ground state is in some doubt; see the notes after the results.", "values": {"sites": {"Rh": {"Vzz_1e21_V_per_m2": 3.81, "asymmetry": 0.11}, "Ge": {"Vzz_1e21_V_per_m2": -18.9, "asymmetry": 0.1, "Vzz_axis": "at 18° to its shortest bond (to Rh)", "isotope": "73Ge", "quadrupole_coupling_size_MHz": 89.8, "highest_NQR_line_MHz": 15.0}, "Te": {"Vzz_1e21_V_per_m2": -5.47, "asymmetry": 0.77}}}, "structure": {"cell": {"a": 6.464, "b": 6.384, "c": 6.496, "beta": 115.8}, "sites": [["Rh", "4e", 0.2196, 0.0082, 0.2111], ["Ge", "4e", 0.1458, 0.149, 0.8343], ["Te", "4e", 0.3397, 0.6226, 0.1407]], "relaxed_in": "r²SCAN", "starting_structure": "a calculated one from the Alexandria database"}, "ground_state": {"method": "r²SCAN", "program": "dft", "energy_above_hull_meV_per_atom": 0, "magnetic_order": "none"}, "notes_on_the_results": {"notes": ["Among the atoms of Ge, Vzz lies along 2 different directions.", "By Löwdin's projections, Ge's p orbital along the axis of Vzz holds 1.04 electrons, and the two across it 0.77 each on average. These counts move charge from anions to cations, so they compare only between sites with like neighbours, and to about 0.03 electron. In our tests such counts followed large changes of a gradient, but not always those of about 10%.", "The remaining notes are on the crystal's structure and ground state.", "In r²SCAN, a gap as narrow as this crystal's is often half the real one, or less."]}, "run_times": {"this_property": ["r²SCAN single point with electric field gradients (12 atoms, 180 k-points): 25 s on 4 vCPUs (AMD EPYC).", "r²SCAN single point (12 atoms, 180 k-points): 41 s on 4 vCPUs (AMD EPYC).", "Together these used 4.4 vCPU-minutes."]}}